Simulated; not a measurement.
{"formula": "BaGe2O5", "space_group": "Cmce", "property": "shifts of the vibrations at Γ with pressure", "method": {"name": "harmonic modes at Γ, from force constants by perturbation theory in r²SCAN, in cells with 2% less and more volume, with the shape and atoms relaxed", "program": "The DFT code, with our own scripts for the modes and their slopes", "known_error": "In our tests on 14 insulators without moments, half of 62 measured slopes, all under 10 cm⁻¹ per GPa, were met within 0.4, and nine in ten within 1.1."}, "notes": ["A Grüneisen parameter is −d ln ν/d ln V, and a slope is that times the frequency over the bulk modulus, both at zero pressure and 0 K.", "Under 50 cm⁻¹ neither a Grüneisen parameter nor a slope counts as a value, since a small error in the forces can change them much.", "In our tests, two codes' Grüneisen parameters differed by up to 0.15 for lines above 170 cm⁻¹, and mostly by up to 0.4 for those from 90 to 150, and none under 90 was compared. For a line near 90 cm⁻¹ that pressure softens fast, they were −5.9 and −4.4.", "Polar modes are taken at their transverse frequencies.", "The remaining notes are on the crystal's structure and ground state.", "The measured crystal that matches it was made under high pressure, and may be only metastable at normal pressure.", "The gap in r²SCAN is typically 20 to 30% too narrow, by our tests."], "structure": {"cell": {"a": 5.546, "b": 9.874, "c": 14.359}, "sites": [["Ba", "8f", 0, 0.1629, 0.0806], ["Ge", "8f", 0, -0.0041, 0.359], ["Ge", "8f", 0, 0.1721, 0.8176], ["O", "8e", 0.25, 0.2536, 0.25], ["O", "8f", 0, -0.0055, 0.2386], ["O", "8f", 0, 0.1676, 0.3989], ["O", "16g", 0.2437, 0.0903, 0.9063]], "relaxed_in": "r²SCAN", "starting_structure": "a measured one from the Crystallography Open Database"}, "values": {"highest_mode_slope_cm-1_per_GPa": 3.9, "highest_mode_gruneisen_parameter": 0.46, "least_gruneisen_parameter_of_modes_from_50_cm-1": 0.42, "modes": [{"frequency_cm-1": 46, "symmetry": "Ag", "allowed_in": "Raman", "gruneisen_parameter": null, "slope_cm-1_per_GPa": null, "kinetic_energy_and_motion": "Ge 46%, Ba 31%, O 23%"}, {"frequency_cm-1": 48, "symmetry": "B1g", "allowed_in": "Raman", "gruneisen_parameter": null, "slope_cm-1_per_GPa": null, "kinetic_energy_and_motion": "Ge 47%, Ba 30%, O 23%"}, {"frequency_cm-1": 73, "symmetry": "B1u", "allowed_in": "infrared", "gruneisen_parameter": 1.2, "slope_cm-1_per_GPa": 0.8, "kinetic_energy_and_motion": "Ba 63%, Ge 25%"}, {"frequency_cm-1": 76, "symmetry": "Au", "allowed_in": "neither Raman nor infrared", "gruneisen_parameter": 0.7, "slope_cm-1_per_GPa": 0.5, "kinetic_energy_and_motion": "Ba 69%, Ge 21%"}, {"frequency_cm-1": 83, "symmetry": "B3g", "allowed_in": "Raman", "gruneisen_parameter": 6.4, "slope_cm-1_per_GPa": 5.1, "kinetic_energy_and_motion": "Ba 60%, Ge 26%"}, {"frequency_cm-1": 91, "symmetry": "Ag", "allowed_in": "Raman", "gruneisen_parameter": 3.6, "slope_cm-1_per_GPa": 3.1, "kinetic_energy_and_motion": "Ba 97%"}, {"frequency_cm-1": 94, "symmetry": "B3g", "allowed_in": "Raman", "gruneisen_parameter": 1.7, "slope_cm-1_per_GPa": 1.5, "kinetic_energy_and_motion": "Ba 48%, Ge 37%"}, {"frequency_cm-1": 96, "symmetry": "B1u", "allowed_in": "infrared", "gruneisen_parameter": 6.0, "slope_cm-1_per_GPa": 5.4, "kinetic_energy_and_motion": "Ba 62%, Ge 21%, O 17%"}, {"frequency_cm-1": 99, "symmetry": "B2g", "allowed_in": "Raman", "gruneisen_parameter": 1.7, "slope_cm-1_per_GPa": 1.6, "kinetic_energy_and_motion": "Ba 68%, Ge 23%"}, {"frequency_cm-1": 107, "symmetry": "B3g", "allowed_in": "Raman", "gruneisen_parameter": 1.7, "slope_cm-1_per_GPa": 1.7, "kinetic_energy_and_motion": "Ba 50%, Ge 38%"}, {"frequency_cm-1": 109, "symmetry": "B2u", "allowed_in": "infrared", "gruneisen_parameter": 2.6, "slope_cm-1_per_GPa": 2.7, "kinetic_energy_and_motion": "Ba 97%"}, {"frequency_cm-1": 124, "symmetry": "B3u", "allowed_in": "infrared", "gruneisen_parameter": 2.1, "slope_cm-1_per_GPa": 2.5, "kinetic_energy_and_motion": "O 49%, Ba 27%, Ge 23%"}, {"frequency_cm-1": 126, "symmetry": "B1g", "allowed_in": "Raman", "gruneisen_parameter": 2.5, "slope_cm-1_per_GPa": 3.0, "kinetic_energy_and_motion": "O 65%, Ba 23%"}, {"frequency_cm-1": 142, "symmetry": "B2u", "allowed_in": "infrared", "gruneisen_parameter": 1.9, "slope_cm-1_per_GPa": 2.5, "kinetic_energy_and_motion": "Ba 61%, Ge 26%"}, {"frequency_cm-1": 148, "symmetry": "Ag", "allowed_in": "Raman", "gruneisen_parameter": 1.7, "slope_cm-1_per_GPa": 2.4, "kinetic_energy_and_motion": "Ba 69%, Ge 20%"}, {"frequency_cm-1": 153, "symmetry": "B1u", "allowed_in": "infrared", "gruneisen_parameter": 1.4, "slope_cm-1_per_GPa": 2.0, "kinetic_energy_and_motion": "Ge 51%, Ba 33%, O 16%"}, {"frequency_cm-1": 154, "symmetry": "B3g", "allowed_in": "Raman", "gruneisen_parameter": 1.3, "slope_cm-1_per_GPa": 1.9, "kinetic_energy_and_motion": "Ge 46%, Ba 40%"}, {"frequency_cm-1": 162, "symmetry": "B1g", "allowed_in": "Raman", "gruneisen_parameter": 1.5, "slope_cm-1_per_GPa": 2.4, "kinetic_energy_and_motion": "Ba 46%, O 31%, Ge 23%"}, {"frequency_cm-1": 168, "symmetry": "B3u", "allowed_in": "infrared", "gruneisen_parameter": 2.0, "slope_cm-1_per_GPa": 3.2, "kinetic_energy_and_motion": "O 42%, Ba 33%, Ge 25%"}, {"frequency_cm-1": 178, "symmetry": "B2g", "allowed_in": "Raman", "gruneisen_parameter": 1.04, "slope_cm-1_per_GPa": 1.8, "kinetic_energy_and_motion": "Ge 49%, Ba 31%, O 20%"}, {"frequency_cm-1": 183, "symmetry": "Au", "allowed_in": "neither Raman nor infrared", "gruneisen_parameter": 1.3, "slope_cm-1_per_GPa": 2.3, "kinetic_energy_and_motion": "Ge 50%, Ba 30%, O 20%"}, {"frequency_cm-1": 184, "symmetry": "B2u", "allowed_in": "infrared", "gruneisen_parameter": 0.51, "slope_cm-1_per_GPa": 0.9, "kinetic_energy_and_motion": "Ge 78%, O 20%"}, {"frequency_cm-1": 187, "symmetry": "Ag", "allowed_in": "Raman", "gruneisen_parameter": 0.64, "slope_cm-1_per_GPa": 1.1, "kinetic_energy_and_motion": "Ge 79%, O 21%"}, {"frequency_cm-1": 209, "symmetry": "B1g", "allowed_in": "Raman", "gruneisen_parameter": 0.89, "slope_cm-1_per_GPa": 1.8, "kinetic_energy_and_motion": "O 67%, Ge 32%"}, {"frequency_cm-1": 215, "symmetry": "B3u", "allowed_in": "infrared", "gruneisen_parameter": 0.48, "slope_cm-1_per_GPa": 1.0, "kinetic_energy_and_motion": "O 78%, Ge 22%"}, {"frequency_cm-1": 225, "symmetry": "B2g", "allowed_in": "Raman", "gruneisen_parameter": 1.05, "slope_cm-1_per_GPa": 2.2, "kinetic_energy_and_motion": "O 80%, Ge 20%"}, {"frequency_cm-1": 232, "symmetry": "B3g", "allowed_in": "Raman", "gruneisen_parameter": 1.43, "slope_cm-1_per_GPa": 3.1, "kinetic_energy_and_motion": "Ge 72%, O 28%"}, {"frequency_cm-1": 234, "symmetry": "B1u", "allowed_in": "infrared", "gruneisen_parameter": 1.36, "slope_cm-1_per_GPa": 3.0, "kinetic_energy_and_motion": "Ge 64%, O 34%"}, {"frequency_cm-1": 235, "symmetry": "Au", "allowed_in": "neither Raman nor infrared", "gruneisen_parameter": 1.13, "slope_cm-1_per_GPa": 2.5, "kinetic_energy_and_motion": "O 80%, Ge 20%"}, {"frequency_cm-1": 240, "symmetry": "Ag", "allowed_in": "Raman", "gruneisen_parameter": 0.7, "slope_cm-1_per_GPa": 1.6, "kinetic_energy_and_motion": "Ge 70%, O 29%"}, {"frequency_cm-1": 240, "symmetry": "B1g", "allowed_in": "Raman", "gruneisen_parameter": 1.03, "slope_cm-1_per_GPa": 2.4, "kinetic_energy_and_motion": "O 64%, Ge 36%"}, {"frequency_cm-1": 240, "symmetry": "B2u", "allowed_in": "infrared", "gruneisen_parameter": 0.65, "slope_cm-1_per_GPa": 1.5, "kinetic_energy_and_motion": "Ge 70%, O 29%"}, {"frequency_cm-1": 246, "symmetry": "B3g", "allowed_in": "Raman", "gruneisen_parameter": 0.57, "slope_cm-1_per_GPa": 1.3, "kinetic_energy_and_motion": "Ge 65%, O 33%"}, {"frequency_cm-1": 247, "symmetry": "B1u", "allowed_in": "infrared", "gruneisen_parameter": 0.66, "slope_cm-1_per_GPa": 1.6, "kinetic_energy_and_motion": "Ge 71%, O 27%"}, {"frequency_cm-1": 259, "symmetry": "B3u", "allowed_in": "infrared", "gruneisen_parameter": 1.5, "slope_cm-1_per_GPa": 3.7, "kinetic_energy_and_motion": "O 58%, Ge 41%"}, {"frequency_cm-1": 285, "symmetry": "B2u", "allowed_in": "infrared", "gruneisen_parameter": 0.68, "slope_cm-1_per_GPa": 1.8, "kinetic_energy_and_motion": "Ge 64%, O 35%"}, {"frequency_cm-1": 288, "symmetry": "Ag", "allowed_in": "Raman", "gruneisen_parameter": 0.78, "slope_cm-1_per_GPa": 2.1, "kinetic_energy_and_motion": "Ge 66%, O 33%"}, {"frequency_cm-1": 289, "symmetry": "B2g", "allowed_in": "Raman", "gruneisen_parameter": 1.22, "slope_cm-1_per_GPa": 3.3, "kinetic_energy_and_motion": "O 58%, Ge 42%"}, {"frequency_cm-1": 293, "symmetry": "B1g", "allowed_in": "Raman", "gruneisen_parameter": 0.73, "slope_cm-1_per_GPa": 2.0, "kinetic_energy_and_motion": "O 98%"}, {"frequency_cm-1": 296, "symmetry": "Au", "allowed_in": "neither Raman nor infrared", "gruneisen_parameter": 1.09, "slope_cm-1_per_GPa": 3.1, "kinetic_energy_and_motion": "O 57%, Ge 43%"}, {"frequency_cm-1": 300, "symmetry": "B3u", "allowed_in": "infrared", "gruneisen_parameter": 0.89, "slope_cm-1_per_GPa": 2.5, "kinetic_energy_and_motion": "O 96%"}, {"frequency_cm-1": 309, "symmetry": "B2g", "allowed_in": "Raman", "gruneisen_parameter": 0.94, "slope_cm-1_per_GPa": 2.8, "kinetic_energy_and_motion": "O 95%"}, {"frequency_cm-1": 310, "symmetry": "B1u", "allowed_in": "infrared", "gruneisen_parameter": 0.57, "slope_cm-1_per_GPa": 1.7, "kinetic_energy_and_motion": "O 70%, Ge 29%"}, {"frequency_cm-1": 310, "symmetry": "Au", "allowed_in": "neither Raman nor infrared", "gruneisen_parameter": 1.06, "slope_cm-1_per_GPa": 3.1, "kinetic_energy_and_motion": "O 95%"}, {"frequency_cm-1": 327, "symmetry": "B3g", "allowed_in": "Raman", "gruneisen_parameter": 0.79, "slope_cm-1_per_GPa": 2.4, "kinetic_energy_and_motion": "O 78%, Ge 22%"}, {"frequency_cm-1": 335, "symmetry": "B2u", "allowed_in": "infrared", "gruneisen_parameter": 0.9, "slope_cm-1_per_GPa": 2.9, "kinetic_energy_and_motion": "O 80%, Ge 20%"}, {"frequency_cm-1": 340, "symmetry": "Ag", "allowed_in": "Raman", "gruneisen_parameter": 1.19, "slope_cm-1_per_GPa": 3.9, "kinetic_energy_and_motion": "O 84%, Ge 16%"}, {"frequency_cm-1": 356, "symmetry": "B3u", "allowed_in": "infrared", "gruneisen_parameter": 0.65, "slope_cm-1_per_GPa": 2.2, "kinetic_energy_and_motion": "O 85%, Ge 15%"}, {"frequency_cm-1": 362, "symmetry": "B1g", "allowed_in": "Raman", "gruneisen_parameter": 0.76, "slope_cm-1_per_GPa": 2.6, "kinetic_energy_and_motion": "O 86%"}, {"frequency_cm-1": 372, "symmetry": "B2g", "allowed_in": "Raman", "gruneisen_parameter": 0.67, "slope_cm-1_per_GPa": 2.4, "kinetic_energy_and_motion": "O 89%"}, {"frequency_cm-1": 385, "symmetry": "B3g", "allowed_in": "Raman", "gruneisen_parameter": 0.91, "slope_cm-1_per_GPa": 3.3, "kinetic_energy_and_motion": "O 93%; stretches Ge–O"}, {"frequency_cm-1": 385, "symmetry": "Au", "allowed_in": "neither Raman nor infrared", "gruneisen_parameter": 0.86, "slope_cm-1_per_GPa": 3.1, "kinetic_energy_and_motion": "O 84%, Ge 16%"}, {"frequency_cm-1": 389, "symmetry": "B1g", "allowed_in": "Raman", "gruneisen_parameter": 0.77, "slope_cm-1_per_GPa": 2.8, "kinetic_energy_and_motion": "O 90%"}, {"frequency_cm-1": 389, "symmetry": "Ag", "allowed_in": "Raman", "gruneisen_parameter": 0.72, "slope_cm-1_per_GPa": 2.7, "kinetic_energy_and_motion": "O 88%"}, {"frequency_cm-1": 393, "symmetry": "B1u", "allowed_in": "infrared", "gruneisen_parameter": 0.72, "slope_cm-1_per_GPa": 2.7, "kinetic_energy_and_motion": "O 77%, Ge 23%"}, {"frequency_cm-1": 404, "symmetry": "B3u", "allowed_in": "infrared", "gruneisen_parameter": 1.06, "slope_cm-1_per_GPa": 4.1, "kinetic_energy_and_motion": "O 95%"}, {"frequency_cm-1": 415, "symmetry": "B2u", "allowed_in": "infrared", "gruneisen_parameter": 1.06, "slope_cm-1_per_GPa": 4.2, "kinetic_energy_and_motion": "O 88%"}, {"frequency_cm-1": 418, "symmetry": "B1u", "allowed_in": "infrared", "gruneisen_parameter": 0.93, "slope_cm-1_per_GPa": 3.7, "kinetic_energy_and_motion": "O 96%"}, {"frequency_cm-1": 418, "symmetry": "B3g", "allowed_in": "Raman", "gruneisen_parameter": 0.57, "slope_cm-1_per_GPa": 2.3, "kinetic_energy_and_motion": "O 84%, Ge 16%"}, {"frequency_cm-1": 430, "symmetry": "B2g", "allowed_in": "Raman", "gruneisen_parameter": 0.43, "slope_cm-1_per_GPa": 1.7, "kinetic_energy_and_motion": "O 70%, Ge 30%"}, {"frequency_cm-1": 434, "symmetry": "Au", "allowed_in": "neither Raman nor infrared", "gruneisen_parameter": 0.53, "slope_cm-1_per_GPa": 2.2, "kinetic_energy_and_motion": "O 76%, Ge 24%"}, {"frequency_cm-1": 454, "symmetry": "B1u", "allowed_in": "infrared", "gruneisen_parameter": 0.57, "slope_cm-1_per_GPa": 2.5, "kinetic_energy_and_motion": "O 84%, Ge 16%; stretches Ge–O"}, {"frequency_cm-1": 482, "symmetry": "Ag", "allowed_in": "Raman", "gruneisen_parameter": 0.42, "slope_cm-1_per_GPa": 1.9, "kinetic_energy_and_motion": "O 73%, Ge 27%"}, {"frequency_cm-1": 482, "symmetry": "B2u", "allowed_in": "infrared", "gruneisen_parameter": 0.42, "slope_cm-1_per_GPa": 1.9, "kinetic_energy_and_motion": "O 73%, Ge 26%"}, {"frequency_cm-1": 504, "symmetry": "B2g", "allowed_in": "Raman", "gruneisen_parameter": 0.5, "slope_cm-1_per_GPa": 2.4, "kinetic_energy_and_motion": "O 96%"}, {"frequency_cm-1": 504, "symmetry": "Au", "allowed_in": "neither Raman nor infrared", "gruneisen_parameter": 0.52, "slope_cm-1_per_GPa": 2.5, "kinetic_energy_and_motion": "O 96%"}, {"frequency_cm-1": 530, "symmetry": "B2u", "allowed_in": "infrared", "gruneisen_parameter": 0.73, "slope_cm-1_per_GPa": 3.7, "kinetic_energy_and_motion": "O 85%; stretches Ge–O"}, {"frequency_cm-1": 533, "symmetry": "B3g", "allowed_in": "Raman", "gruneisen_parameter": 0.65, "slope_cm-1_per_GPa": 3.3, "kinetic_energy_and_motion": "O 83%, Ge 17%; stretches Ge–O"}, {"frequency_cm-1": 537, "symmetry": "Ag", "allowed_in": "Raman", "gruneisen_parameter": 0.77, "slope_cm-1_per_GPa": 3.9, "kinetic_energy_and_motion": "O 86%; stretches Ge–O"}, {"frequency_cm-1": 547, "symmetry": "B1u", "allowed_in": "infrared", "gruneisen_parameter": 0.51, "slope_cm-1_per_GPa": 2.6, "kinetic_energy_and_motion": "O 80%, Ge 20%; stretches Ge–O"}, {"frequency_cm-1": 559, "symmetry": "B3g", "allowed_in": "Raman", "gruneisen_parameter": 0.63, "slope_cm-1_per_GPa": 3.4, "kinetic_energy_and_motion": "O 83%, Ge 16%; stretches Ge–O"}, {"frequency_cm-1": 594, "symmetry": "B2u", "allowed_in": "infrared", "gruneisen_parameter": 0.52, "slope_cm-1_per_GPa": 2.9, "kinetic_energy_and_motion": "O 88%; stretches Ge–O"}, {"frequency_cm-1": 595, "symmetry": "Ag", "allowed_in": "Raman", "gruneisen_parameter": 0.54, "slope_cm-1_per_GPa": 3.0, "kinetic_energy_and_motion": "O 86%; stretches Ge–O"}, {"frequency_cm-1": 601, "symmetry": "B1g", "allowed_in": "Raman", "gruneisen_parameter": 0.87, "slope_cm-1_per_GPa": 4.9, "kinetic_energy_and_motion": "O 81%, Ge 19%; stretches Ge–O"}, {"frequency_cm-1": 601, "symmetry": "B3u", "allowed_in": "infrared", "gruneisen_parameter": 0.87, "slope_cm-1_per_GPa": 4.9, "kinetic_energy_and_motion": "O 81%, Ge 19%; stretches Ge–O"}, {"frequency_cm-1": 607, "symmetry": "B2g", "allowed_in": "Raman", "gruneisen_parameter": 0.86, "slope_cm-1_per_GPa": 5.0, "kinetic_energy_and_motion": "O 82%, Ge 18%; stretches Ge–O"}, {"frequency_cm-1": 607, "symmetry": "Au", "allowed_in": "neither Raman nor infrared", "gruneisen_parameter": 0.87, "slope_cm-1_per_GPa": 5.0, "kinetic_energy_and_motion": "O 81%, Ge 19%; stretches Ge–O"}, {"frequency_cm-1": 618, "symmetry": "B3g", "allowed_in": "Raman", "gruneisen_parameter": 0.89, "slope_cm-1_per_GPa": 5.2, "kinetic_energy_and_motion": "O 83%, Ge 17%; stretches Ge–O"}, {"frequency_cm-1": 618, "symmetry": "B1u", "allowed_in": "infrared", "gruneisen_parameter": 0.88, "slope_cm-1_per_GPa": 5.2, "kinetic_energy_and_motion": "O 83%, Ge 17%; stretches Ge–O"}, {"frequency_cm-1": 623, "symmetry": "Ag", "allowed_in": "Raman", "gruneisen_parameter": 0.82, "slope_cm-1_per_GPa": 4.8, "kinetic_energy_and_motion": "O 84%, Ge 16%; stretches Ge–O"}, {"frequency_cm-1": 624, "symmetry": "B2u", "allowed_in": "infrared", "gruneisen_parameter": 0.82, "slope_cm-1_per_GPa": 4.8, "kinetic_energy_and_motion": "O 83%, Ge 17%; stretches Ge–O"}, {"frequency_cm-1": 639, "symmetry": "B1g", "allowed_in": "Raman", "gruneisen_parameter": 0.75, "slope_cm-1_per_GPa": 4.5, "kinetic_energy_and_motion": "O 94%; stretches Ge–O"}, {"frequency_cm-1": 640, "symmetry": "B3u", "allowed_in": "infrared", "gruneisen_parameter": 0.75, "slope_cm-1_per_GPa": 4.6, "kinetic_energy_and_motion": "O 94%; stretches Ge–O"}, {"frequency_cm-1": 709, "symmetry": "B1u", "allowed_in": "infrared", "gruneisen_parameter": 0.77, "slope_cm-1_per_GPa": 5.2, "kinetic_energy_and_motion": "O 93%; stretches Ge–O"}, {"frequency_cm-1": 711, "symmetry": "B3g", "allowed_in": "Raman", "gruneisen_parameter": 0.77, "slope_cm-1_per_GPa": 5.2, "kinetic_energy_and_motion": "O 94%; stretches Ge–O"}, {"frequency_cm-1": 726, "symmetry": "Ag", "allowed_in": "Raman", "gruneisen_parameter": 0.77, "slope_cm-1_per_GPa": 5.3, "kinetic_energy_and_motion": "O 92%; stretches Ge–O"}, {"frequency_cm-1": 729, "symmetry": "B2u", "allowed_in": "infrared", "gruneisen_parameter": 0.78, "slope_cm-1_per_GPa": 5.4, "kinetic_energy_and_motion": "O 91%; stretches Ge–O"}, {"frequency_cm-1": 758, "symmetry": "B1u", "allowed_in": "infrared", "gruneisen_parameter": 0.64, "slope_cm-1_per_GPa": 4.6, "kinetic_energy_and_motion": "O 98%; stretches Ge–O"}, {"frequency_cm-1": 760, "symmetry": "B3g", "allowed_in": "Raman", "gruneisen_parameter": 0.65, "slope_cm-1_per_GPa": 4.7, "kinetic_energy_and_motion": "O 98%; stretches Ge–O"}, {"frequency_cm-1": 807, "symmetry": "B2u", "allowed_in": "infrared", "gruneisen_parameter": 0.48, "slope_cm-1_per_GPa": 3.7, "kinetic_energy_and_motion": "O 92%; stretches Ge–O"}, {"frequency_cm-1": 808, "symmetry": "Ag", "allowed_in": "Raman", "gruneisen_parameter": 0.48, "slope_cm-1_per_GPa": 3.7, "kinetic_energy_and_motion": "O 92%; stretches Ge–O"}, {"frequency_cm-1": 849, "symmetry": "B1u", "allowed_in": "infrared", "gruneisen_parameter": 0.43, "slope_cm-1_per_GPa": 3.4, "kinetic_energy_and_motion": "O 90%; stretches Ge–O"}, {"frequency_cm-1": 890, "symmetry": "B3g", "allowed_in": "Raman", "gruneisen_parameter": 0.46, "slope_cm-1_per_GPa": 3.9, "kinetic_energy_and_motion": "O 86%; stretches Ge–O"}], "bulk_modulus_GPa": 105, "percent_change_of_axes_for_1_percent_of_volume": {"a": 0.18, "b": 0.23, "c": 0.59}}, "ground_state": {"method": "r²SCAN", "program": "dft", "energy_above_hull_meV_per_atom": 29, "magnetic_order": "none"}, "notes_on_the_results": {"notes": ["A separate calculation of its harmonic spectrum, by frozen waves, found no imaginary mode at its own wavevectors."]}, "run_times": {"this_property": ["r²SCAN relaxation in a fixed cell, 6 runs (32 atoms, 147 k-points): from 27 s (5 steps) to 50 s (6 steps) on 16 vCPUs (AMD EPYC), summing to 3.6 min.", "r²SCAN DFPT Γ-point phonons with their ground state, 3 runs (32 atoms, 50 k-points): 93 s to 1.7 min each on 16 vCPUs (AMD EPYC), summing to 4.8 min.", "Together these used 2.3 vCPU-hours."]}}